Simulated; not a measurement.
{"formula": "Cs2HgI2F2", "space_group": "I4/mmm", "property": "relaxed structure and formation energy", "method": {"name": "r²SCAN+rVV10", "program": "dft"}, "notes": ["A learned potential took the relaxation's first steps, and DFT finished it. No distortion of lower symmetry was looked for, except any that an order of spins or orbitals brings, so the crystal may be unstable against one.", "The values with spin–orbit coupling rest on a further run, with no atom moved. All the others leave it out.", "The hull is built from a list of measured and predicted phases of these elements, in the same method. Most of those were relaxed by a learned potential and then loosely by DFT, which in a few left the potential's cell as it was.", "The formation energy is relative to bcc Cs, solid Hg, solid I₂ and F₂ molecules.", "The gap of a halide in r²SCAN+rVV10 is typically 25 to 35% too narrow, by our tests.", "With spin–orbit coupling a gap in r²SCAN+rVV10 is usually too narrow, so it needn't be nearer the real one than the gap without."], "structure": {"cell": {"a": 5.104, "c": 16.925}, "sites": [["Cs", "4e", 0, 0, 0.3941], ["Hg", "2a", 0, 0, 0], ["I", "4e", 0, 0, 0.1632], ["F", "4c", 0, 0.5, 0]], "relaxed_in": "r²SCAN+rVV10", "before_relaxation": {"source": "a calculated one from the Alexandria database", "space_group": "I4/mmm", "cell": {"a": 5.257, "c": 17.816}, "sites": [["Cs", "4e", 0, 0, 0.3956], ["Hg", "2a", 0, 0, 0], ["I", "4e", 0, 0, 0.1559], ["F", "4c", 0, 0.5, 0]]}}, "values": {"formation_energy_eV_per_atom": -1.829, "energy_above_hull_meV_per_atom": 19, "cohesive_energy_eV_per_atom": 2.83, "band_gap_eV": 2.32, "gap_is_direct": false, "least_direct_gap_eV": 2.54, "density_g_per_cm3": 5.71, "volume_Å3_per_atom": 31.5, "magnetic_order": "none", "formation_energy_with_spin_orbit_eV_per_atom": -1.82, "band_gap_with_spin_orbit_eV": 2.11, "least_direct_gap_with_spin_orbit_eV": 2.24, "dimensions_of_bonding": 3, "is_polar": false, "nearest_neighbours_Å": {"Hg–F": 2.55, "Hg–I": 2.76, "Cs–F": 3.12}, "neighbours": {"Cs": "4 F at 3.12 Å, 1 Cs at 3.58 Å and 5 I (4 at 3.74 and 1 at 3.91 Å)", "Hg": "4 F at 2.55 Å and 2 I at 2.76 Å", "I": "1 Hg at 2.76 Å and 5 Cs (4 at 3.74 and 1 at 3.91 Å)", "F": "2 Hg at 2.55 Å (180° apart) and 4 Cs at 3.12 Å"}, "lowest_mixture_of_other_formulas": [{"formula": "Cs2HgF4", "space_group": "I4/mmm", "share_of_atoms": 0.5, "formation_energy_eV_per_atom": -2.457, "structure_is_from": "the Materials Project"}, {"formula": "Cs2HgI4", "space_group": "P2_1/m", "share_of_atoms": 0.5, "formation_energy_eV_per_atom": -1.199, "structure_is_from": "the Materials Project"}], "energy_above_that_mixture_meV_per_atom": -1}, "notes_on_the_results": {"notes": ["Through its 2 I and 4 F, Hg shares corners with 4 Hg (Hg–F–Hg 180°). That count leaves out Cs.", "The crystal lies 19 meV per atom above another structure of this formula, one from our own calculations in space group P2_1/m. That structure has a formation energy of −1.848 eV per atom and 32.8 Å³ per atom, and is listed with 14 atoms in its primitive cell. On its own mesh of k-points, that structure's gap is 2.9 eV in r²SCAN+rVV10.", "No moments survive from a start with parallel spins.", "The band gap is indirect, from the zone-boundary point k = (0.5, 0.5, 0.5) to Γ. The least direct gap lies at Γ. Here k is in the reciprocal axes of the conventional cell."], "on_the_method": {"known_error": "On compounds with a large volume per atom in our tests, it missed measured formation enthalpies by 0.06 eV per atom and volumes by 1.7% on average. Its competing phases and elements may have used any of our builds. Put on one zero, their energies agreed within 0.13 meV per atom in nine of ten, but about one magnetic run in fifty ended in another state."}}, "run_times": {"relaxation_and_ground_state": ["The learned potential PET-MAD, first guess at the structure, which DFT may not use (7 atoms): 10 s on 4 vCPUs (AMD EPYC).", "r²SCAN+rVV10 single point, 3 runs (7 atoms): from 7 s (32 k-points) to 15 s (75 k-points, spin-polarised) on 4 vCPUs (Intel Xeon), summing to 35 s.", "r²SCAN+rVV10 relaxation (7 atoms, 75 k-points, 6 steps): 18 s on 4 vCPUs (Intel Xeon).", "r²SCAN+rVV10 single point with band energies, 2 runs (7 atoms, 75 k-points): 10 s (bands at 16 k-points) and 21 s (bands at 50 k-points) on 4 vCPUs (Intel Xeon).", "r²SCAN+rVV10+SOC single point with band energies (7 atoms, 32 k-points, bands at 10 k-points): 22 s on 4 vCPUs (Intel Xeon).", "r²SCAN+rVV10+SOC single point with band energies (7 atoms, 32 k-points, with a search for the band edges over many further k-points): 9 s on 16 vCPUs (Intel Xeon).", "Together these used 10 vCPU-minutes."]}}